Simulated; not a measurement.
{"formula": "HfNiRhPd", "space_group": "Pmmm", "property": "optical response and colour of a metal", "method": {"name": "r²SCAN", "program": "dft", "known_error": "In our tests on 21 metals, its reflectance near 633 nm missed the measured one by 4 percentage points in the median, but by 19 to 28 in copper, TiN and AuAl₂, and in an earlier test by 38 in VN."}, "notes": ["The spectrum is that of independent particles, without local fields or spin–orbit coupling. The free electrons' damping isn't calculated, but taken as 0.1 eV. The transitions between bands are smeared by 0.1 eV, and their lifetimes, which would smooth peaks and dips, are left out.", "A reflectance is a flat surface's at normal incidence, and the colour is that of its mirror reflection in daylight. They and ε are means over polarisations. The film is free-standing and has that mean ε, and the sunlight is AM1.5G. The sphere is far smaller than the wavelength, and a value for a range is a mean over photon energy.", "These are the figures of the magnetic order that is given, and can change much with that order. The plasma energy and colour can be far off if the moments are false.", "The lowest plasmon is taken as the first energy at which ε₁ rises through zero with an ε₂ under 2, or under 5 if that zero is sharp. The strongest peak of energy loss can lie far higher. Over 8 eV ε₁ often grazes zero, so the plasmon can be many eV wide, and another zero could have counted. Its energy hasn't been tested against measurement.", "The remaining notes are on the crystal's structure and ground state.", "r²SCAN can give a metal moments that are too large, or that the real one lacks, and can choose the wrong order."], "structure": {"cell": {"a": 3.795, "b": 3.831, "c": 4.002}, "sites": [["Hf", "1a", 0, 0, 0], ["Ni", "1g", 0, 0.5, 0.5], ["Rh", "1f", 0.5, 0.5, 0], ["Pd", "1d", 0.5, 0, 0.5]], "relaxed_in": "r²SCAN", "starting_structure": "a calculated one from the Alexandria database"}, "values": {"unscreened_plasma_energy_of_free_electrons_eV": 4.19, "least_unscreened_plasma_energy_over_polarisations_eV": 3.91, "polarisation_of_plasmon_and_onset": "along c", "lowest_plasmon_eV": 9.58, "interband_onset_eV": null, "reflectance_percent": {"450 nm": 61, "550 nm": 57, "633 nm": 53, "650 nm": 52}, "permittivity_at_633_nm": {"ε1": 23, "ε2": 24}, "interband_ε2": {"0.5 eV": 19, "0.75 eV": 22, "1 eV": 21, "1.25 eV": 14, "1.5 eV": 16, "2 eV": 25, "3 eV": 28, "5 eV": 8.7}, "colour_CIELAB": {"L*": 80, "a*": -2, "b*": -4, "C*": 5}, "sunlight_absorbed_by_an_opaque_piece_percent": 46, "daylight_through_a_10_nm_film_percent": 12, "width_of_hyperbolic_range_eV": 0.0, "absorption_of_a_small_sphere_in_water_um2_per_um3": {"400 to 700 nm": 6.8, "700 to 1350 nm": 4.0}, "mean_interband_ε2_from_800_to_2500_nm": 19}, "ground_state": {"method": "r²SCAN", "program": "dft", "energy_above_hull_meV_per_atom": 27, "magnetic_order": "ferromagnetic"}, "notes_on_the_results": {"notes": ["The free electrons' plasma energy is 4.19 eV (3.9 along a, 4.2 along b and 4.4 along c). The plasmon is given for light polarised along c, where the crystal conducts best. That polarisation's ε₁ first rises through zero at 0.87 eV, but with an ε₂ of 24 that is too damped to count as a plasmon. The lowest zero that is sharp, or has little loss, is the plasmon at 9.58 eV.", "Up to 8 eV, the mean ε₂ of the transitions between bands has local peaks of 22 at 0.7 eV and 36 at 2.4 eV. For light polarised along c, the ε₂ of the transitions between bands is already over 1 at 0.3 eV, the lowest energy that is looked at, so no onset is given. A clear window, in which it stays under 1 just above the plasmon, is looked for only where the plasmon lies under 5 eV.", "At 633 nm, depending on the polarisation, it reflects 52% along a, 52% along b and 55% along c, a contrast of 3 points.", "Between 0.5 and 5 eV, a small sphere of it in water absorbs with its most prominent peak at 1.16 eV, where its cross-section for each volume is 4.9 μm² per μm³ and ε is 5.6 + 19i for the polarisation that absorbs most. By 5 eV that cross-section has risen further, to 59. The sphere's plasmon needs ε₁ near −3.5 and a small ε₂.", "From 2.46 eV to 3.06 eV, ε₁ is negative for one polarisation and positive for another, and that is the widest of several such stretches. But to count as hyperbolic it has to be larger in size than ε₂ in both, and no such range is 0.05 eV wide. Within that stretch it comes nearest at 2.72 eV, where ε is 9.3 + 45i along a, 6.9 + 33i along b and −5.2 + 26i along c."]}, "run_times": {"this_property": ["r²SCAN single point with independent-particle optics (4 atoms, 3,920 k-points, 1,960-point k-mesh for the optics, 79 bands, k·p interpolation between the k-points, spin-polarised): 1.7 min on 16 vCPUs (AMD EPYC)."]}}